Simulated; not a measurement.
{"formula": "MgB9N", "space_group": "R-3m", "property": "point defect", "of": {"defect": "N vacancy"}, "method": {"name": "r²SCAN supercell at one k-point, searched from several starting structures in PBEsol, corrected for its size, and set against HSE06's band edges", "program": "VASP 6.6.1, with our DFT code for the band edges and the permittivity, and pydefect 0.10.1 for the correction", "known_error": "Seven anion vacancies' levels were 0.6 eV from measured ones on average; formation energies were 0.5 eV off for Schottky and Frenkel pairs, nearly all in halides, and a like calculation of neutral oxygen vacancies was 0.8 eV off."}, "notes": ["Charges from +3 to −1 were calculated, in a supercell of 88 atoms whose images lie 9.2 Å apart. There, at one mean-value k-point, away from Γ, VASP relaxed 14 defect structures with PBEsol, and then, with r²SCAN, the best at each charge that the defect held. A relaxation stops, often at its first step in the second functional, once it is predicted to gain under 4 meV more in the first or 8 meV in the second, and that gain is counted. One that runs out of steps may have up to 50 meV left. The size correction (after Kumagai and Oba) uses a static permittivity of 9.3 to 17.5 by axis.", "N₂ is taken as no richer than at 1000 K and 1 bar, and all else is at 0 K.", "The remaining notes are on the crystal's structure and ground state.", "The gap in r²SCAN is typically 20 to 30% too narrow, by our tests."], "caution": "Some of these results are doubtful; see the notes after them.", "structure": {"cell": {"a": 5.478, "c": 19.987}, "sites": [["Mg", "6c", 0, 0, 0.1959], ["B", "18h", 0.1059, 0.8941, 0.5362], ["B", "18h", 0.1078, 0.8922, 0.0676], ["B", "18h", 0.1562, 0.8438, 0.6827], ["N", "6c", 0, 0, 0.3004]], "relaxed_in": "r²SCAN", "starting_structure": "a measured one from the Crystallography Open Database"}, "values": {"host_band_gap_eV": 2.37, "stable_charges": [1, 0], "further_charges_may_be_stable": true, "transition_levels": [{"charges": "+1/0", "above_valence_band_eV": null, "below_conduction_band_eV": null}], "formation_energy_with_fermi_level_at_valence_band_top_eV": {"+1": 0.53, "0": null, "-1": 5.38}, "formation_energy_with_fermi_level_in_mid_gap_eV": 1.72, "growth_for_these_energies": {"favours_the_defect": "most", "chemical_potentials_from_elements_at_0_K_eV": {"N": -3.48}, "in_equilibrium_with": ["solid Mg₂B₂₅ (structure by analogy)", "solid MgB₇ from the Materials Project"]}, "opposite_growth": {"chemical_potentials_from_elements_at_0_K_eV": {"N": -2.51}, "in_equilibrium_with": ["elemental Mg", "solid BN from the Materials Project"], "adds_to_formation_energy_eV": 0.98}, "unpaired_electrons": {"+1": 0, "0": 1}}, "ground_state": {"method": "r²SCAN", "program": "our DFT code", "energy_above_hull_meV_per_atom": 0, "magnetic_order": "none"}, "notes_on_the_results": {"notes": ["Aligned by the mean electrostatic potential, HSE06's valence-band top lies 0.42 eV below r²SCAN's, and its conduction-band bottom 0.06 eV above r²SCAN's, whose gap is 1.89 eV with the supercell's settings. Unless it is said below, a deep level stays put while those edges move, so its depth changes by that edge's shift.", "It isn't known whether the defect can turn negative.", "At a charge of +1, its 3 nearest B (at first 1.52 Å away) move about 0.05 Å inwards. At a charge of 0 the defect has the localised electron. 38% of its orbital is on one B, with 16% in all on two more B nearby. The first B's 5 bonds to B, of 1.79 to 1.81 Å, shorten by between 0.03 and 0.07 Å. Farther out, one Mg at 2.81 Å moves most, by 0.42 Å inwards.", "At a charge of −1 it or the atoms near it can rearrange, but the best such structure that was found misses being stable by 0.72 eV where it comes nearest: its 3 nearest B (at first 1.52 Å away) move by up to 0.1 Å outwards and 0.2 Å inwards.", "The following capture's numbers are only for information, and aren't settled, since the energy of one of its two charges isn't. At a charge of 0 the defect can capture a hole from the valence-band top, which frees 1.75 eV. The atoms then move, by 2.6 amu^½ Å in mass-weighted distance, and give 0.71 eV to phonons, so the emission peaks at 1.04 eV. Of that relaxation, 0.14 eV is the correction for the cell's size, mostly for the ions' polarisation beyond it. The motion and its forces are only those within the cell. By the forces that set off that motion, the phonons' mean energy is 54 meV, and so the Huang–Rhys factor is 13. That makes the band 0.46 eV wide at half its height in the cold, and 0.52 eV at 300 K. The two states' parabolas cross 0.38 eV up, which is the classical barrier to capture without light. Any error in HSE06's gap passes into these energies.", "At a charge of 0 the electron is loosely trapped. In our tests such ones came out up to 1.1 eV deeper than in HSE06, so that charge's energy and levels aren't settled.", "These numbers aren't settled, and are only for information. With the Fermi level at the valence-band top, the formation energy came out at 2.29 eV at a charge of 0. A localised carrier's energy is from an orbital of the distorted cell without it, and moves with its band edge from r²SCAN to HSE06. Counted from the valence-band top, the runs put the level (+1/0) at 1.75 eV."]}, "run_times": {"this_property": ["Our DFT code, r²SCAN single point (22 atoms, 108 k-points): 7 s on 4 vCPUs (Intel Xeon 6975P-C).", "Our DFT code, HSE06 single point with band energies (22 atoms, 108 k-points, bands at 3 k-points): 1.8 min on 16 vCPUs (Intel Xeon).", "Our DFT code, r²SCAN single point with band energies (22 atoms, 128 k-points, bands at 4 k-points): 5 s on 4 vCPUs (Intel Xeon 6975P-C).", "Our DFT code, r²SCAN DFPT Γ-point phonons, permittivity and Born charges with their ground state (22 atoms, 108 k-points, 108-point k-mesh for the density and further k-points of its own for the field's response): 21 s on 16 vCPUs (AMD EPYC).", "pydefect, finite-size charge corrections, 31 runs: 2 to 7 s each on 4 vCPUs, summing to 1.9 min.", "Its runs, timed or not, include those on the perfect crystal, and any on an element, but not those behind its hull of competing phases."]}}